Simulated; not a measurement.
{"formula": "VCoGa5", "space_group": "P4/mmm", "property": "plasma frequency and Fermi velocity", "method": {"name": "r²SCAN", "program": "The DFT code and BoltzTraP2 26.3.1", "known_error": "In our tests on 28 metals, its plasma frequencies missed the measured ones by 13% in the median and were mostly too high, most of all in the magnets Fe and FeSn, at 1.7 and 2.6 times the measured."}, "notes": ["BoltzTraP2 interpolated the bands from 243 irreducible k-points. The sums over the Fermi surface are at 300 K, without spin–orbit coupling. The plasma frequency is Drude's, unscreened. All electrons are taken to have one mean free path λ, which isn't calculated. Correlations that make electrons heavier are left out.", "These are the figures of the magnetic order that is given, and can change much with that order.", "The remaining notes are on the crystal's structure and ground state.", "r²SCAN puts the magnetic metals Cr, Fe and Co too low in energy beside many of their compounds, so one that has been made can seem unstable, most of all where that element is among its competing phases.", "r²SCAN can give a metal moments that are too large, or that the real one lacks, and can choose the wrong order."], "values": {"plasma_frequency_eV": 3.75, "rms_fermi_velocity_1e5_m_per_s": 4.23, "resistivity_times_mean_free_path_1e-16_ohm_m2": 16.2, "lowest_plasma_frequency_eV": 2.67, "highest_plasma_frequency_eV": 4.19, "resistivity_times_mean_free_path_along_best_axis_1e-16_ohm_m2": 13.5, "resistivity_times_mean_free_path_along_worst_axis_1e-16_ohm_m2": 26.9}, "structure": {"cell": {"a": 4.062, "c": 6.241}, "sites": [["V", "1a", 0, 0, 0], ["Co", "1b", 0, 0, 0.5], ["Ga", "1c", 0.5, 0.5, 0], ["Ga", "4i", 0, 0.5, 0.2928]], "relaxed_in": "r²SCAN", "starting_structure": "a calculated one from the Alexandria database"}, "ground_state": {"method": "r²SCAN", "program": "dft", "energy_above_hull_meV_per_atom": 77, "magnetic_order": "antiferromagnetic"}, "notes_on_the_results": {"notes": ["The plasma frequency is 4.19 eV in the ab plane and 2.67 along c, with a root mean square of 3.75. On their own k-mesh, these sums have 0.44 states per eV and atom at the Fermi level.", "The resistivity times λ is 13.5 × 10⁻¹⁶ Ω m² in the ab plane and 26.9 along c, with a harmonic mean of 16.2."]}, "run_times": {"this_property": ["r²SCAN single point with band energies, 5 runs (14 atoms, 432 k-points, spin-polarised): from 29 s (bands at 112 k-points) to 67 s (bands at 320 k-points) on 16 vCPUs (Intel Xeon), summing to 4.2 min.", "BoltzTraP2, band interpolation and Boltzmann transport, 3 runs (14 atoms, 20 bands): from 8 s (50 irreducible k-points) to 8 s (243 irreducible k-points) on 4 vCPUs (Intel Xeon), summing to 24 s.", "Together these used 69 vCPU-minutes."]}}